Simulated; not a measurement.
{"material": "Pt₇Cu on GaN(0001)", "family": "contacts to nitride semiconductors", "design": {"semiconductor": "GaN", "face": "(0001)", "contact": "Pt7Cu"}, "name": "Pt₇Cu on GaN(0001)", "semiconductor": "GaN", "semiconductor_face": "(0001)", "contact": "Pt7Cu", "contact_structure": "relaxed from COD 9017665", "contact_space_group": "Fm-3m", "spin": "none, so any magnetic order is left out", "terminating_element": null, "segregated_element": null, "method": "Periodic cells of alternating semiconductor and contact, each with two interfaces and its own orientation of the contact, which takes the strain. The learned potential PET-MAD chose each cell's endings and arrangement. Our DFT code then relaxed all but the semiconductor's middle in r²SCAN (PAW, 480 eV). A barrier joins r²SCAN's Fermi level to the bulk's HSE06 band edges through the electrostatic potential in that middle, with spin–orbit coupling in the valence edge. It is the named face's, and the interface energy is the mean of that face's and the opposite one's. The interface energy is against the bulk semiconductor and the strained contact, whose strain energy is the learned potential's, at the chemical potentials given, and against the pure element for any added atoms. A relaxation has settled once its forces are under 0.12 eV/Å and the next step promises under 0.03 eV, or once they are under 0.35 eV/Å and two steps have gained under 0.03 eV.", "check_against_measurements": {"summary": "This method failed its comparison with measurements on such contacts. Against published electron barriers of 13 contacts on GaN and AlN, it was 1.16 eV off (root mean square), though studies of n-type and p-type layers differ by more than that among themselves. Within one study, the difference between two contacts was 1.00 eV off, which is worse than the 0.42 eV of predicting none. AlGaN₂, BN, most compounds and interface energies are unchecked. That comparison came before the search was made to favour stoichiometric faces, and a rerun of most of its cases was still worse than predicting none. The calculated gaps of GaN and AlN are 3.15 and 5.61 eV, against a measured 3.43 (Liu et al., MRS Proceedings) and 6.02 (Physical Review B 82, 075208, 2010). So these values are this method's, and aren't known to be a real contact's.", "properties": {}}, "notes": ["with one cell, the barrier is that of the arrangement found, and another search could give a different one", "on this polar face the barrier is rough, as the potential's slope in the semiconductor's middle is followed in a straight line to the face", "every interface is clean and at 0 K; the search lets the outer 3 to 4 Å of each crystal mix, which for a reactive metal can take up most or all of the contact, as that may be only 11 Å thick", "the search is short and can miss the lowest arrangement, and the barriers have no image lowering or band bending", "the k-mesh is shifted to leave out the zone's centre, so states at a band's very edge aren't sampled; a negative barrier means that the Fermi level lies in the band, and its size is rough", "VASP supplied the band edges' small steps from the k-mesh to the true extrema, and the spin–orbit shift", "the search could add or remove outer atoms, so the element that meets the contact needn't be the one that usually ends this face"], "electron_barrier_eV": 1.6, "hole_barrier_eV": 1.55, "hse06_band_gap_eV": 3.15, "interface_energy_J_per_m2": 0.05, "values_are": "means over the cells", "cells_without_a_result": 0, "barrier_standard_error_eV": 0.27, "barrier_standard_error_is": "from the 0.27 eV by which such a contact's cells usually scatter", "chemical_potentials_against_the_elements_eV": {"Ga": -0.65, "N": -0.65, "Pt": -0.05, "Cu": -0.36}, "cells": [{"contact_face": "(111)", "contact_strains_percent": [0.0, 0.0], "area_angstrom2": 26.4, "formula": "Cu2Ga28N24Pt20", "electron_barrier_eV": 1.6, "hole_barrier_eV": 1.55, "interface_energy_J_per_m2": 0.05, "rough_electron_barrier_at_the_opposite_face_eV": 1.89, "k_mesh": [6, 6, 1], "largest_force_eV_per_angstrom": 0.061, "relaxation_settled": true, "thickest_mixed_layer_angstrom": 0.3, "contact_atoms": 22, "contact_atoms_over_3.6_angstrom_from_the_semiconductors": 10, "structure_from_the_learned_potential": {"lattice_angstrom": [[0.0, 5.523, 0.0], [-4.783, -2.761, 0.0], [0.733, -0.477, 36.57]], "species": ["Pt", "Pt", "Pt", "Cu", "Ga", "Pt", "Pt", "Pt", "Ga", "Ga", "N", "N", "N", "Ga", "Ga", "Ga", "N", "N", "N", "Ga", "Ga", "Ga", "N", "N", "N", "Ga", "Ga", "Ga", "N", "N", "N", "Ga", "Ga", "Ga", "N", "N", "N", "Ga", "Ga", "Ga", "N", "N", "N", "Ga", "Ga", "Ga", "N", "N", "N", "Ga", "Ga", "Ga", "N", "N", "N", "Ga", "Ga", "Ga", "Pt", "Pt", "Pt", "Ga", "Pt", "Pt", "Pt", "Pt", "Cu", "Pt", "Pt", "Pt", "Pt", "Pt", "Pt", "Pt"], "cartesian_positions_angstrom": [[-3.125, 1.869, -14.215], [-3.132, -0.902, -14.206], [-0.729, 3.262, -14.195], [-0.734, 0.535, -14.198], [-1.582, -0.916, -12.122], [-4.157, 3.11, -11.854], [-3.818, 0.36, -11.829], [-1.598, 2.023, -11.823], [-4.782, -0.933, -9.959], [-3.188, 1.824, -9.953], [-4.779, -0.923, -8.088], [-3.188, 1.842, -8.084], [-1.592, 4.602, -8.086], [-1.591, 2.826, -7.465], [-3.13, -0.034, -7.463], [-0.055, -0.033, -7.461], [-3.196, 0.004, -5.507], [0.01, 0.005, -5.505], [-1.594, 2.752, -5.508], [0.001, 1.841, -4.87], [-1.593, -0.92, -4.879], [-3.187, 1.84, -4.87], [0.0, 1.841, -2.917], [-1.594, -0.92, -2.917], [-3.188, 1.841, -2.917], [-3.188, 0.0, -2.277], [0.0, 0.0, -2.277], [-1.594, 2.761, -2.277], [-3.188, 0.0, -0.32], [0.0, 0.0, -0.32], [-1.594, 2.761, -0.32], [0.0, 1.841, 0.32], [-1.594, -0.92, 0.32], [-3.188, 1.841, 0.32], [0.0, 1.841, 2.277], [-1.594, -0.92, 2.277], [-3.188, 1.841, 2.277], [-3.188, 0.0, 2.917], [0.0, 0.0, 2.917], [-1.594, 2.761, 2.917], [-3.19, -0.001, 4.874], [-0.0, 0.0, 4.874], [-1.596, 2.761, 4.865], [-0.006, 1.844, 5.509], [-1.595, -0.925, 5.508], [-3.185, 1.843, 5.508], [-3.182, 1.847, 7.461], [-1.598, 4.59, 7.461], [-0.01, 1.845, 7.462], [-0.003, -0.001, 8.08], [-3.191, 0.001, 8.081], [-1.596, 2.761, 8.138], [-0.003, -0.001, 10.017], [-3.192, -0.001, 10.018], [-1.599, 2.761, 10.133], [-4.753, -0.94, 10.719], [-1.597, -0.883, 10.72], [-3.224, 1.821, 10.721], [-4.2, -1.275, 13.122], [-1.589, -0.241, 13.126], [-3.788, 1.502, 13.126], [-1.597, 2.757, 13.421], [-4.774, 0.008, 15.559], [-2.387, 1.348, 15.56], [-2.419, -1.39, 15.555], [-4.789, 2.748, 15.542], [-3.195, -0.012, 17.806], [-3.197, 2.758, 17.822], [-0.795, 4.122, 17.837], [-0.822, 1.358, 17.823], [-3.984, 1.381, 20.083], [-1.597, -0.001, 20.085], [-3.991, -1.373, 20.045], [-1.599, 2.764, 20.087]]}, "structure_relaxed_in_r2scan": {"lattice_angstrom": [[0.0, 5.523, 0.0], [-4.783, -2.761, 0.0], [0.7, -0.525, 36.546]], "species": ["Pt", "Pt", "Pt", "Cu", "Ga", "Pt", "Pt", "Pt", "Ga", "Ga", "N", "N", "N", "Ga", "Ga", "Ga", "N", "N", "N", "Ga", "Ga", "Ga", "N", "N", "N", "Ga", "Ga", "Ga", "N", "N", "N", "Ga", "Ga", "Ga", "N", "N", "N", "Ga", "Ga", "Ga", "N", "N", "N", "Ga", "Ga", "Ga", "N", "N", "N", "Ga", "Ga", "Ga", "N", "N", "N", "Ga", "Ga", "Ga", "Pt", "Pt", "Pt", "Ga", "Pt", "Pt", "Pt", "Pt", "Cu", "Pt", "Pt", "Pt", "Pt", "Pt", "Pt", "Pt"], "cartesian_positions_angstrom": [[-3.118, 1.874, -14.201], [-3.116, -0.897, -14.189], [-0.719, 3.274, -14.174], [-0.734, 0.531, -14.23], [-1.589, -0.919, -12.056], [-4.145, 3.119, -11.853], [-3.838, 0.368, -11.837], [-1.6, 2.007, -11.831], [-4.788, -0.935, -9.959], [-3.195, 1.818, -9.952], [-4.783, -0.926, -8.095], [-3.191, 1.839, -8.092], [-1.595, 4.599, -8.098], [-1.595, 2.826, -7.463], [-3.132, -0.038, -7.461], [-0.061, -0.037, -7.46], [-3.196, 0.002, -5.506], [0.006, 0.003, -5.505], [-1.595, 2.752, -5.507], [-0.001, 1.84, -4.869], [-1.595, -0.922, -4.875], [-3.188, 1.84, -4.869], [0.0, 1.841, -2.917], [-1.594, -0.92, -2.917], [-3.188, 1.841, -2.917], [-3.188, 0.0, -2.277], [0.0, 0.0, -2.277], [-1.594, 2.761, -2.277], [-3.188, 0.0, -0.32], [0.0, 0.0, -0.32], [-1.594, 2.761, -0.32], [0.0, 1.841, 0.32], [-1.594, -0.92, 0.32], [-3.188, 1.841, 0.32], [0.0, 1.841, 2.277], [-1.594, -0.92, 2.277], [-3.188, 1.841, 2.277], [-3.188, 0.0, 2.917], [0.0, 0.0, 2.917], [-1.594, 2.761, 2.917], [-3.188, 0.0, 4.876], [0.001, 0.0, 4.876], [-1.594, 2.762, 4.866], [-0.005, 1.844, 5.506], [-1.594, -0.926, 5.506], [-3.183, 1.844, 5.506], [-3.177, 1.848, 7.462], [-1.594, 4.591, 7.462], [-0.009, 1.848, 7.463], [0.001, 0.001, 8.076], [-3.187, 0.002, 8.076], [-1.593, 2.763, 8.137], [0.003, 0.002, 10.015], [-3.186, 0.003, 10.017], [-1.593, 2.765, 10.136], [-4.746, -0.938, 10.719], [-1.592, -0.876, 10.721], [-3.221, 1.823, 10.722], [-4.19, -1.257, 13.134], [-1.579, -0.232, 13.142], [-3.77, 1.516, 13.144], [-1.585, 2.77, 13.402], [-4.771, 0.016, 15.559], [-2.375, 1.353, 15.565], [-2.417, -1.388, 15.555], [-4.783, 2.75, 15.505], [-3.19, -0.012, 17.812], [-3.192, 2.746, 17.823], [-0.802, 4.127, 17.828], [-0.804, 1.369, 17.823], [-4.001, 1.354, 20.077], [-1.607, -0.032, 20.077], [-3.997, -1.4, 20.052], [-1.607, 2.734, 20.104]]}}], "notes_on_the_results": {"known_limit": "This design's search didn't favour stoichiometric faces.", "notes": ["the chemical potentials given are in the middle of the range that the two crystals allow; the search could add or remove atoms at those, as if from a reservoir, and the interface energy includes what that gained; had the two crystals been their only source, with pure elements left over, the same cells would give about 0.9 J/m², or less if those elements reacted in turn"]}, "run_times": ["structure search with the learned potential PET-MAD (74 atoms): 428 s on 16 vCPUs (AMD EPYC).", "r²SCAN relaxation in our DFT code (74 atoms): 133 s on 16 vCPUs (Intel Xeon).", "r²SCAN single point in our DFT code (74 atoms): 172 s on 16 vCPUs (AMD EPYC)."]}